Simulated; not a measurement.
{"formula": "Ba3P3O10Cl", "space_group": "Pca2_1", "property": "relaxed structure and ground state", "method": {"name": "PBEsol", "program": "dft", "in_general": "The crystal is relaxed with density functional theory in a plane-wave PAW code, using PBEsol, a GGA functional, with spin. DFT starts from a learned potential's guess (PET-MAD or PET-OMat) where that lies near the starting structure, and from the starting structure too where the guess goes far. A few collinear magnetic orders are tried wherever a moment survives, and the relaxation keeps the starting symmetry unless such an order lowers it. All this is at 0 K, for perfectly ordered crystals, without zero-point energy, spin–orbit coupling, a Hubbard U or long-range dispersion forces."}, "structure": {"cell": {"a": 14.191, "b": 5.551, "c": 14.162}, "sites": [["Ba", "4a", 0.0576, 0.0111, 0], ["Ba", "4a", 0.1836, 0.4991, 0.4273], ["Ba", "4a", 0.2041, 0.9986, 0.7141], ["P", "4a", 0.0348, 0.5014, 0.6533], ["P", "4a", 0.0845, 0.5142, 0.8618], ["P", "4a", 0.1783, 0.4897, 0.1318], ["O", "4a", 0.008, 0.519, 0.937], ["O", "4a", 0.0262, 0.5452, 0.7639], ["O", "4a", 0.0496, 0.2382, 0.6323], ["O", "4a", 0.0673, 0.4038, 0.1243], ["O", "4a", 0.1019, 0.6792, 0.6087], ["O", "4a", 0.1385, 0.2763, 0.8589], ["O", "4a", 0.1501, 0.7329, 0.8679], ["O", "4a", 0.1845, 0.7405, 0.0885], ["O", "4a", 0.2092, 0.4798, 0.2343], ["O", "4a", 0.2226, 0.2899, 0.0716], ["Cl", "4a", 0.1215, 0.9959, 0.3633]], "relaxed_in": "PBEsol", "starting_structure": "a measured one from the Crystallography Open Database", "before_relaxation": {"space_group": "Pca2_1", "cell": {"a": 14.277, "b": 5.597, "c": 14.159}, "sites": [["Ba", "4a", 0.0577, 0.0127, 0], ["Ba", "4a", 0.1829, 0.4991, 0.4269], ["Ba", "4a", 0.2027, 0.9973, 0.7132], ["P", "4a", 0.0349, 0.5034, 0.6515], ["P", "4a", 0.0852, 0.5137, 0.8594], ["P", "4a", 0.1774, 0.4913, 0.1316], ["O", "4a", 0.0082, 0.5182, 0.9326], ["O", "4a", 0.0298, 0.5447, 0.7604], ["O", "4a", 0.0508, 0.2467, 0.6299], ["O", "4a", 0.0676, 0.4099, 0.1254], ["O", "4a", 0.098, 0.6797, 0.605], ["O", "4a", 0.1385, 0.2804, 0.8571], ["O", "4a", 0.1481, 0.7301, 0.8671], ["O", "4a", 0.1841, 0.7352, 0.0879], ["O", "4a", 0.208, 0.4827, 0.2329], ["O", "4a", 0.2205, 0.2921, 0.0728], ["Cl", "4a", 0.1205, 0.9963, 0.3612]]}}, "values": {"volume_Å3_per_atom": 16.4, "density_g_per_cm3": 4.17, "formation_energy_eV_per_atom": -2.779, "band_gap_eV": 5.37, "least_direct_gap_eV": 5.37, "magnetic_order": "none"}, "measured": ["Measured at an unlisted temperature: a = 14.277 Å, b = 5.597 Å and c = 14.159 Å (Yu et al., Journal of the American Chemical Society, 2013; COD 4120694). The relaxed volume is 1.4% smaller. In the measured cell, the relaxed fractional coordinates put every atom within 0.07 Å of its measured place."], "notes_on_the_results": {"notes": ["Relaxed Ba₃P₃O₁₀Cl: space group Pca2_1, 68 atoms in the primitive cell, 16.40 Å³ per atom, 4.17 g/cm³", "Neighbours: Ba1 has 9 O at 2.66 to 3.23 Å and 1 Cl at 3.19 Å [1 more O at 3.81 Å]. Ba2 has 7 O at 2.70 to 3.24 Å and 2 Cl at 3.03 and 3.07 Å [2 more O at 3.76 to 3.78 Å]. Ba3 has 8 O at 2.73 to 3.14 Å and 1 Cl at 3.25 Å [1 more O at 3.64 Å]. P1, P2 and P3 have 4 O at 1.51 to 1.65 Å. O1, O5, O6, O9 and O10 have 1 P at 1.51 to 1.53 Å and 3 Ba at 2.70 to 3.23 Å. O2 has 2 P at 1.59 and 1.62 Å (142° apart). O3 has 1 P at 1.51 Å and 2 Ba at 2.78 and 2.81 Å. O4 has 2 P at 1.60 and 1.65 Å (139° apart) and 1 Ba at 2.81 Å. O7 has 1 P at 1.53 Å and 3 Ba (1 at 2.74, 1 at 2.76 and 1 at 2.82 Å). O8 has 1 P at 1.52 Å and 3 Ba (1 at 2.66, 1 at 2.78 and 1 at 3.24 Å). Cl has 4 Ba at 3.03 to 3.25 Å. The shortest Ba–P distance is 3.40 Å.", "Formation energy: −2.779 eV per atom, from bcc Ba (space group Im-3m), black P (space group Cmce; measured enthalpies usually start from red P or else from white P, which lies higher), O₂ molecules and Cl₂ molecules.", "Magnetism: no moments survive from a start with parallel spins.", "Band gap (PBEsol): 5.37 eV, direct, at Γ."]}, "run_times": {"this_calculation": ["The learned potential PET-MAD, first guess at the structure, which DFT may not use (68 atoms): 23 s on 4 vCPUs (Intel Xeon).", "PBEsol single point, 2 runs (68 atoms): 34 s (40 k-points) and 66 s (8 k-points, spin-polarised) on 16 vCPUs.", "PBEsol relaxation (68 atoms, 8 k-points, 8 steps): 88 s on 16 vCPUs (AMD EPYC).", "PBEsol single point with band energies, 2 runs (68 atoms, 8 k-points): 76 s (bands at 4 k-points) and 2.0 min (bands at 19 k-points) on 16 vCPUs (Intel Xeon).", "Together these used 1.7 vCPU-hours."]}}